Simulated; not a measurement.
{"formula": "Ag3NpCl8", "space_group": "R-3m", "property": "band gap", "method": {"name": "HSE06, without phonons or spin–orbit coupling", "program": "dft", "known_error": "In our tests HSE06 left no gap in two magnets that are measured to have one of about 1 eV or more."}, "notes": ["The calculation keeps the crystal's symmetry, so it could miss a gap that needs orbitals or charges to order, or atoms to pair.", "The remaining notes are on the crystal's structure and ground state.", "A partly filled 5f shell has several states in r²SCAN, and a calculation can end in one that is up to 0.1 eV per atom above the lowest, with another gap and another ranking of the magnetic orders.", "The ground state's moments on neptunium are the spins alone, without the orbital moments that spin–orbit coupling brings. The real moments on neptunium, and their order, may be quite different, or they may vanish.", "Without a U, r²SCAN+rVV10 can turn an insulating oxide or halide with moments into a metal.", "r²SCAN+rVV10 can give a metal moments that are too large, or that the real one lacks, and can choose the wrong order."], "caution": "The crystal's structure or ground state is in some doubt; see the notes after the results.", "values": {"band_gap_eV": 0.0}, "structure": {"cell": {"a": 7.829, "c": 17.164}, "sites": [["Ag", "9d", 0.5, 0, 0.5], ["Np", "3b", 0, 0, 0.5], ["Cl", "6c", 0, 0, 0.2334], ["Cl", "18h", 0.1559, 0.8441, 0.5894]], "relaxed_in": "r²SCAN+rVV10", "starting_structure": "a calculated one from the Alexandria database"}, "ground_state": {"method": "r²SCAN+rVV10", "program": "dft", "energy_above_hull_meV_per_atom": 26, "band_gap_eV": 0.0, "band_gap_with_spin_orbit_eV": 0.0, "magnetic_order": "antiferromagnetic", "kind_of_order_is_decided_in_this_method": false}, "notes_on_the_results": {"notes": ["The bands touch, cross or nearly do, so any gap is under 0.05 eV.", "The band edges aren't followed once the gap has closed, so how far the bands overlap or have crossed is unknown.", "The remaining notes are on the crystal's structure and ground state.", "The magnetic order is undecided, since the orders that were compared may have ended in different structures or states.", "In its magnetic order, a distortion strains the crystal by up to 0.3% and shifts atoms by up to 0.04 Å, which is averaged out in the structure that is given.", "The ground state's Fermi level lies about 0.1 eV below a gap of about 1.1 eV, with 4 holes between them for every 48 atoms. r²SCAN puts the filled 5f levels of neptunium too high and the empty ones too low, which can close a gap."]}, "run_times": {"this_property": ["HSE06 single point with band energies, with its SCF unconverged (48 atoms, 9 k-points, bands at 3 k-points, spin-polarised): 14 min on 32 vCPUs (Intel Xeon).", "HSE06 single point with band energies, 2 runs (48 atoms, 9 k-points, bands at 3 k-points, spin-polarised): 50 min to 3.8 h each on 32 vCPUs (Intel Xeon).", "PBEsol+U single point, 3 runs (48 atoms, 4 k-points, spin-polarised): 87 s to 2.7 min each on 4 vCPUs (Intel Xeon), summing to 6.2 min.", "PBEsol+U search for the lowest filling of the orbitals (48 atoms, 4 k-points, spin-polarised, light settings): 12 min on 16 vCPUs (Intel Xeon).", "Together these used 160 vCPU-hours."]}}